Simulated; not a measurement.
{"material": "amorphous Zr₀.₈Ga₀.₂O₁.₉ on GaN", "family": "amorphous insulators on GaN and silicon carbide", "design": {"channel": "GaN", "host": "Zr", "guest": "Ga", "share": 0.2, "nitrogen": 0}, "what": "one periodic stack of amorphous Zr₀.₈Ga₀.₂O₁.₉ and GaN(0001), with two interfaces", "formula": "Ga128Zr32H18N120O85", "method": "Quenched from the melt with the learned potential PET-MAD, and partly relaxed in r²SCAN with the channel's inner planes held. The barriers use this stack's line-up, HSE06 edges for the channel, and dielectric-dependent PBE0 edges for the vibrating glass. The channel is two mirrored halves, whose backs are capped with hydrogen and face each other across a gap.", "check_against_measurements": {"summary": "Barriers for holes were compared with 18 photoemission values from three groups, mostly of simple oxides on GaN. A change of insulator within one group's values was 0.63 eV off, against 1.03 eV for predicting no change, but among the metal oxides alone it was hardly better than predicting no change. Barriers for electrons failed the same check (1.6 eV off, no better than no change), and oxynitrides, the interface's own dipole and the other properties are unchecked.", "properties": {"barrier for holes": {"bar": "missed, with an error in a change of 0.63 eV, where 0.5 was allowed and predicting no change gives 1.03", "least_change_taken_as_resolved": "0.65 eV"}}, "failed": {"barrier for electrons": "an error in a change of 1.63 eV, against a bar of 0.50 and 1.60 for predicting no change"}}, "known_limit": "Against 12 measured cases on GaN and SiC, ten of this method's conduction edges were within about 0.8 eV, as often high as low. MgO's was about 3 eV too low, and that of an oxide of Al and Ti 1.5 eV too high. So a change in the barrier for electrons between insulators was no better than predicting none.", "caveats": ["By our own rule, a cell is partly crystallised if its cations' strongest Bragg peak is over half a perfect crystal's. Glassy ones have 0.15 to 0.4 of it, and some lie between.", "The hybrid's gaps of these glasses can miss those of real films by about 2 eV either way. Silica's is 9.9 eV against a measured 8.9 (Afanas'ev and Stesmans, 2000), and MgO's barriers on GaN are 2.3 eV for holes and 0.1 for electrons, against a measured 1.2 and 2.8 (Supardan and colleagues, 2019)."], "against_photoemission": "This very pair wasn't compared. In the check's ZrO₂ on GaN, the insulator's conduction edge over the channel's valence edge is 0.32 eV below one group's measured value, and the barrier for holes is 0.75 eV above one group's measured value. This design may miss by another amount.", "quench_ps": 13.8, "partly_crystallised": false, "strongest_bragg_peak_of_the_cations": 0.372, "barriers_ev": {"electrons": 1.237, "holes": 1.143}, "r2scan_gap_at_one_k_point_ev": 2.28, "largest_force_left_ev_angstrom": 0.04, "structure_from_learned_potential": {"lattice_angstrom": [[9.567, 5.524, 0.0], [-9.567, 5.524, 0.0], [0.0, 0.0, 46.67]], "sites_fractional": [["Ga", 0.9985, 0.4989, 0.6017], ["Ga", 0.1648, 0.8324, 0.5995], ["Ga", 0.9984, 0.0013, 0.6013], ["Ga", 0.1619, 0.3305, 0.6007], ["Ga", 0.3299, 0.6696, 0.6019], ["Ga", 0.3309, 0.161, 0.6001], ["Ga", 0.4992, 0.4949, 0.6002], ["Ga", 0.6609, 0.824, 0.6045], ["Ga", 0.4972, 0.9975, 0.6005], ["Ga", 0.6632, 0.3264, 0.6015], ["Ga", 0.8343, 0.6694, 0.6002], ["Ga", 0.8303, 0.1626, 0.6022], ["N", 0.1622, 0.6641, 0.5868], ["N", 0.3321, 0.9967, 0.5863], ["N", 0.1644, 0.1661, 0.587], ["N", 0.3307, 0.5005, 0.5886], ["N", 0.4994, 0.8307, 0.5883], ["N", 0.4993, 0.328, 0.5868], ["N", 0.6653, 0.6633, 0.5874], ["N", 0.8266, 0.9933, 0.5888], ["N", 0.6655, 0.1626, 0.5873], ["N", 0.8306, 0.498, 0.5883], ["N", 0.9993, 0.8358, 0.5868], ["N", 0.9956, 0.3307, 0.5879], ["Ga", 0.1662, 0.6661, 0.5454], ["Ga", 0.3336, 0.9998, 0.545], ["Ga", 0.1662, 0.1665, 0.5454], ["Ga", 0.3329, 0.5004, 0.5461], ["Ga", 0.5005, 0.8329, 0.5462], ["Ga", 0.5004, 0.3326, 0.5454], ["Ga", 0.6666, 0.6669, 0.5457], ["Ga", 0.8318, 0.9986, 0.5465], ["Ga", 0.6668, 0.1662, 0.5457], ["Ga", 0.833, 0.4996, 0.546], ["Ga", 1.0, 0.834, 0.5453], ["Ga", 0.9991, 0.3328, 0.5458], ["N", 0.0, 0.5, 0.5318], ["N", 0.1667, 0.8333, 0.5318], ["N", 0.0, 0.0, 0.5318], ["N", 0.1667, 0.3333, 0.5318], ["N", 0.3333, 0.6667, 0.5318], ["N", 0.3333, 0.1667, 0.5318], ["N", 0.5, 0.5, 0.5318], ["N", 0.6667, 0.8333, 0.5318], ["N", 0.5, 0.0, 0.5318], ["N", 0.6667, 0.3333, 0.5318], ["N", 0.8333, 0.6667, 0.5318], ["N", 0.8333, 0.1667, 0.5318], ["Ga", 0.0, 0.5, 0.4899], ["Ga", 0.1667, 0.8333, 0.4899], ["Ga", 0.0, 0.0, 0.4899], ["Ga", 0.1667, 0.3333, 0.4899], ["Ga", 0.3333, 0.6667, 0.4899], ["Ga", 0.3333, 0.1667, 0.4899], ["Ga", 0.5, 0.5, 0.4899], ["Ga", 0.6667, 0.8333, 0.4899], ["Ga", 0.5, 0.0, 0.4899], ["Ga", 0.6667, 0.3333, 0.4899], ["Ga", 0.8333, 0.6667, 0.4899], ["Ga", 0.8333, 0.1667, 0.4899], ["N", 0.1667, 0.6667, 0.4762], ["N", 0.3333, 1.0, 0.4762], ["N", 0.1667, 0.1667, 0.4762], ["N", 0.3333, 0.5, 0.4762], ["N", 0.5, 0.8333, 0.4762], ["N", 0.5, 0.3333, 0.4762], ["N", 0.6667, 0.6667, 0.4762], ["N", 0.8333, 1.0, 0.4762], ["N", 0.6667, 0.1667, 0.4762], ["N", 0.8333, 0.5, 0.4762], ["N", 0.0, 0.8333, 0.4762], ["N", 1.0, 0.3333, 0.4762], ["Ga", 0.1667, 0.6667, 0.4342], ["Ga", 0.3333, 1.0, 0.4342], ["Ga", 0.1667, 0.1667, 0.4342], ["Ga", 0.3333, 0.5, 0.4342], ["Ga", 0.5, 0.8333, 0.4342], ["Ga", 0.5, 0.3333, 0.4342], ["Ga", 0.6667, 0.6667, 0.4342], ["Ga", 0.8333, 1.0, 0.4342], ["Ga", 0.6667, 0.1667, 0.4342], ["Ga", 0.8333, 0.5, 0.4342], ["Ga", 0.0, 0.8333, 0.4342], ["Ga", 1.0, 0.3333, 0.4342], ["N", 0.0, 0.5, 0.4205], ["N", 0.1667, 0.8333, 0.4205], ["N", 0.0, 0.0, 0.4205], ["N", 0.1667, 0.3333, 0.4205], ["N", 0.3333, 0.6667, 0.4205], ["N", 0.3333, 0.1667, 0.4205], ["N", 0.5, 0.5, 0.4205], ["N", 0.6667, 0.8333, 0.4205], ["N", 0.5, 0.0, 0.4205], ["N", 0.6667, 0.3333, 0.4205], ["N", 0.8333, 0.6667, 0.4205], ["N", 0.8333, 0.1667, 0.4205], ["Ga", 0.0, 0.5, 0.3786], ["Ga", 0.1667, 0.8333, 0.3786], ["Ga", 0.0, 0.0, 0.3786], ["Ga", 0.1667, 0.3333, 0.3786], ["Ga", 0.3333, 0.6667, 0.3786], ["Ga", 0.3333, 0.1667, 0.3786], ["Ga", 0.5, 0.5, 0.3786], ["Ga", 0.6667, 0.8333, 0.3786], ["Ga", 0.5, 0.0, 0.3786], ["Ga", 0.6667, 0.3333, 0.3786], ["Ga", 0.8333, 0.6667, 0.3786], ["Ga", 0.8333, 0.1667, 0.3786], ["N", 0.1667, 0.6667, 0.3649], ["N", 0.3333, 1.0, 0.3649], ["N", 0.1667, 0.1667, 0.3649], ["N", 0.3333, 0.5, 0.3649], ["N", 0.5, 0.8333, 0.3649], ["N", 0.5, 0.3333, 0.3649], ["N", 0.6667, 0.6667, 0.3649], ["N", 0.8333, 1.0, 0.3649], ["N", 0.6667, 0.1667, 0.3649], ["N", 0.8333, 0.5, 0.3649], ["N", 0.0, 0.8333, 0.3649], ["N", 1.0, 0.3333, 0.3649], ["H", 0.3333, 1.0, 0.343], ["H", 0.1667, 0.1667, 0.343], ["H", 0.3333, 0.5, 0.343], ["H", 0.5, 0.8333, 0.343], ["H", 0.6667, 0.6667, 0.343], ["H", 0.6667, 0.1667, 0.343], ["H", 0.8333, 0.5, 0.343], ["H", 0.0, 0.8333, 0.343], ["H", 1.0, 0.3333, 0.343], ["Ga", 0.0023, 0.4977, 0.0007], ["Ga", 0.1671, 0.8297, 0.0009], ["Ga", 0.0046, 0.9995, 0.0013], ["Ga", 0.1678, 0.328, 0.9975], ["Ga", 0.3339, 0.6637, 0.9994], ["Ga", 0.3398, 0.1697, 0.0007], ["Ga", 0.5027, 0.5014, 0.0002], ["Ga", 0.674, 0.8326, 0.0004], ["Ga", 0.5018, 0.9973, 0.9974], ["Ga", 0.6714, 0.3321, 0.0014], ["Ga", 0.8335, 0.6627, 0.0013], ["Ga", 0.8331, 0.1632, 0.9999], ["N", 0.1692, 0.6644, 0.014], ["N", 0.3364, 0.9991, 0.0128], ["N", 0.1719, 0.1662, 0.0138], ["N", 0.3325, 0.4963, 0.0127], ["N", 0.5026, 0.8314, 0.0122], ["N", 0.5052, 0.336, 0.0139], ["N", 0.667, 0.6648, 0.0145], ["N", 0.8378, 0.0008, 0.0144], ["N", 0.6649, 0.1619, 0.0136], ["N", 0.8368, 0.4983, 0.0146], ["N", 0.0022, 0.831, 0.0143], ["N", 0.0022, 0.3298, 0.0129], ["Ga", 0.1671, 0.6663, 0.0557], ["Ga", 0.3343, 0.0001, 0.0551], ["Ga", 0.1675, 0.1672, 0.0555], ["Ga", 0.3327, 0.4991, 0.055], ["Ga", 0.5003, 0.8334, 0.0548], ["Ga", 0.5008, 0.334, 0.0557], ["Ga", 0.6665, 0.6665, 0.0559], ["Ga", 0.8339, 0.0004, 0.0558], ["Ga", 0.666, 0.1654, 0.0554], ["Ga", 0.834, 0.4999, 0.056], ["Ga", 0.0005, 0.8332, 0.0559], ["Ga", 0.0007, 0.3326, 0.0551], ["N", 0.0, 0.5, 0.0694], ["N", 0.1667, 0.8333, 0.0694], ["N", 0.0, 0.0, 0.0694], ["N", 0.1667, 0.3333, 0.0694], ["N", 0.3333, 0.6667, 0.0694], ["N", 0.3333, 0.1667, 0.0694], ["N", 0.5, 0.5, 0.0694], ["N", 0.6667, 0.8333, 0.0694], ["N", 0.5, 0.0, 0.0694], ["N", 0.6667, 0.3333, 0.0694], ["N", 0.8333, 0.6667, 0.0694], ["N", 0.8333, 0.1667, 0.0694], ["Ga", 0.0, 0.5, 0.1113], ["Ga", 0.1667, 0.8333, 0.1113], ["Ga", 0.0, 0.0, 0.1113], ["Ga", 0.1667, 0.3333, 0.1113], ["Ga", 0.3333, 0.6667, 0.1113], ["Ga", 0.3333, 0.1667, 0.1113], ["Ga", 0.5, 0.5, 0.1113], ["Ga", 0.6667, 0.8333, 0.1113], ["Ga", 0.5, 0.0, 0.1113], ["Ga", 0.6667, 0.3333, 0.1113], ["Ga", 0.8333, 0.6667, 0.1113], ["Ga", 0.8333, 0.1667, 0.1113], ["N", 0.1667, 0.6667, 0.125], ["N", 0.3333, 1.0, 0.125], ["N", 0.1667, 0.1667, 0.125], ["N", 0.3333, 0.5, 0.125], ["N", 0.5, 0.8333, 0.125], ["N", 0.5, 0.3333, 0.125], ["N", 0.6667, 0.6667, 0.125], ["N", 0.8333, 1.0, 0.125], ["N", 0.6667, 0.1667, 0.125], ["N", 0.8333, 0.5, 0.125], ["N", 0.0, 0.8333, 0.125], ["N", 1.0, 0.3333, 0.125], ["Ga", 0.1667, 0.6667, 0.1669], ["Ga", 0.3333, 1.0, 0.1669], ["Ga", 0.1667, 0.1667, 0.1669], ["Ga", 0.3333, 0.5, 0.1669], ["Ga", 0.5, 0.8333, 0.1669], ["Ga", 0.5, 0.3333, 0.1669], ["Ga", 0.6667, 0.6667, 0.1669], ["Ga", 0.8333, 1.0, 0.1669], ["Ga", 0.6667, 0.1667, 0.1669], ["Ga", 0.8333, 0.5, 0.1669], ["Ga", 0.0, 0.8333, 0.1669], ["Ga", 1.0, 0.3333, 0.1669], ["N", 0.0, 0.5, 0.1807], ["N", 0.1667, 0.8333, 0.1807], ["N", 0.0, 0.0, 0.1807], ["N", 0.1667, 0.3333, 0.1807], ["N", 0.3333, 0.6667, 0.1807], ["N", 0.3333, 0.1667, 0.1807], ["N", 0.5, 0.5, 0.1807], ["N", 0.6667, 0.8333, 0.1807], ["N", 0.5, 0.0, 0.1807], ["N", 0.6667, 0.3333, 0.1807], ["N", 0.8333, 0.6667, 0.1807], ["N", 0.8333, 0.1667, 0.1807], ["Ga", 0.0, 0.5, 0.2226], ["Ga", 0.1667, 0.8333, 0.2226], ["Ga", 0.0, 0.0, 0.2226], ["Ga", 0.1667, 0.3333, 0.2226], ["Ga", 0.3333, 0.6667, 0.2226], ["Ga", 0.3333, 0.1667, 0.2226], ["Ga", 0.5, 0.5, 0.2226], ["Ga", 0.6667, 0.8333, 0.2226], ["Ga", 0.5, 0.0, 0.2226], ["Ga", 0.6667, 0.3333, 0.2226], ["Ga", 0.8333, 0.6667, 0.2226], ["Ga", 0.8333, 0.1667, 0.2226], ["N", 0.1667, 0.6667, 0.2363], ["N", 0.3333, 1.0, 0.2363], ["N", 0.1667, 0.1667, 0.2363], ["N", 0.3333, 0.5, 0.2363], ["N", 0.5, 0.8333, 0.2363], ["N", 0.5, 0.3333, 0.2363], ["N", 0.6667, 0.6667, 0.2363], ["N", 0.8333, 1.0, 0.2363], ["N", 0.6667, 0.1667, 0.2363], ["N", 0.8333, 0.5, 0.2363], ["N", 0.0, 0.8333, 0.2363], ["N", 1.0, 0.3333, 0.2363], ["H", 0.3333, 1.0, 0.2582], ["H", 0.1667, 0.1667, 0.2582], ["H", 0.3333, 0.5, 0.2582], ["H", 0.5, 0.8333, 0.2582], ["H", 0.6667, 0.6667, 0.2582], ["H", 0.6667, 0.1667, 0.2582], ["H", 0.8333, 0.5, 0.2582], ["H", 0.0, 0.8333, 0.2582], ["H", 1.0, 0.3333, 0.2582], ["Zr", 0.4212, 0.5884, 0.928], ["Ga", 0.6113, 0.2235, 0.884], ["O", 0.5366, 0.1203, 0.7925], ["O", 0.0588, 0.8888, 0.7478], ["O", 0.9791, 0.9237, 0.8623], ["O", 0.3859, 0.1893, 0.7431], ["O", 0.5309, 0.2948, 0.8537], ["O", 0.6891, 0.3143, 0.6409], ["O", 0.8074, 0.1577, 0.9606], ["O", 0.4923, 0.9851, 0.9566], ["Zr", 0.2626, 0.2679, 0.7285], ["Zr", 0.535, 0.3534, 0.9375], ["O", 0.9745, 0.276, 0.9158], ["O", 0.7354, 0.5919, 0.8563], ["O", 0.1848, 0.8948, 0.6932], ["O", 0.2741, 0.0723, 0.859], ["O", 0.9351, 0.7401, 0.9058], ["O", 0.2426, 0.5466, 0.9077], ["O", 0.0024, 0.5026, 0.642], ["Zr", 0.0189, 0.8525, 0.6653], ["O", 0.67, 0.5103, 0.6837], ["Ga", 0.8016, 0.2227, 0.8391], ["O", 0.9953, 0.511, 0.9073], ["O", 0.6097, 0.72, 0.7101], ["O", 0.421, 0.3511, 0.699], ["O", 0.2103, 0.6698, 0.6941], ["Zr", 0.1714, 0.5098, 0.6671], ["O", 0.4906, 0.9995, 0.6403], ["O", 0.7935, 0.3582, 0.6951], ["Zr", 0.6747, 0.9778, 0.9325], ["Zr", 0.3244, 0.998, 0.9372], ["O", 0.0561, 0.5298, 0.7376], ["O", 0.0264, 0.3359, 0.691], ["O", 0.1958, 0.5167, 0.846], ["O", 0.6857, 0.3429, 0.9615], ["O", 0.3478, 0.8682, 0.8384], ["Ga", 0.9682, 0.0482, 0.8415], ["O", 0.6057, 0.4984, 0.7463], ["O", 0.4991, 0.9101, 0.6902], ["O", 0.067, 0.6975, 0.8626], ["Zr", 0.1865, 0.6897, 0.8285], ["O", 0.9961, 0.0046, 0.6413], ["O", 0.3531, 0.5208, 0.6758], ["O", 0.169, 0.2644, 0.8889], ["O", 0.2996, 0.6885, 0.6406], ["Zr", 0.5673, 0.6233, 0.6717], ["O", 0.7144, 0.3991, 0.9067], ["O", 0.6212, 0.1219, 0.8525], ["Zr", 0.0738, 0.7238, 0.7251], ["O", 0.6831, 0.4119, 0.8035], ["O", 0.2767, 0.0069, 0.797], ["O", 0.1598, 0.0256, 0.9161], ["Zr", 0.3167, 0.8492, 0.668], ["O", 0.8578, 0.993, 0.9175], ["O", 0.3774, 0.1841, 0.9608], ["O", 0.4927, 0.4652, 0.6388], ["O", 0.1642, 0.2948, 0.9587], ["Zr", 0.4225, 0.0701, 0.8291], ["Zr", 0.3786, 0.0208, 0.7613], ["Ga", 0.294, 0.4749, 0.8151], ["O", 0.0027, 0.4976, 0.9609], ["O", 0.7731, 0.0724, 0.6952], ["Ga", 0.9245, 0.3563, 0.721], ["O", 0.1594, 0.1916, 0.6904], ["O", 0.8607, 0.682, 0.64], ["O", 0.7796, 0.8824, 0.7512], ["Zr", 0.9593, 0.1315, 0.6717], ["O", 0.9009, 0.6423, 0.7561], ["O", 0.2773, 0.4438, 0.7422], ["Zr", 0.6469, 0.1274, 0.6681], ["O", 0.2477, 0.606, 0.7943], ["O", 0.1495, 0.3156, 0.7989], ["O", 0.9478, 0.6683, 0.6903], ["O", 0.3213, 0.1592, 0.6389], ["O", 0.5013, 0.4994, 0.9598], ["O", 0.0491, 0.7207, 0.8066], ["Zr", 0.8259, 0.4996, 0.6619], ["Zr", 0.8749, 0.8297, 0.9383], ["O", 0.4501, 0.1812, 0.9078], ["Zr", 0.5967, 0.4957, 0.8258], ["Ga", 0.7442, 0.486, 0.7684], ["Zr", 0.8694, 0.5646, 0.8789], ["O", 0.3796, 0.4044, 0.8421], ["O", 0.8271, 0.1503, 0.6421], ["Zr", 0.8409, 0.333, 0.934], ["O", 0.478, 0.5575, 0.7977], ["O", 0.3173, 0.644, 0.9592], ["Zr", 0.3194, 0.3064, 0.6606], ["O", 0.9603, 0.0022, 0.8037], ["O", 0.5467, 0.778, 0.9157], ["Zr", 0.073, 0.3934, 0.8799], ["O", 0.9296, 0.9409, 0.693], ["O", 0.0125, 0.9941, 0.9617], ["O", 0.8144, 0.1872, 0.8014], ["O", 0.4787, 0.7451, 0.7524], ["Zr", 0.9837, 0.1786, 0.7809], ["O", 0.7081, 0.8491, 0.9615], ["O", 0.7468, 0.6844, 0.7948], ["O", 0.1668, 0.8489, 0.6389], ["Zr", 0.1217, 0.8936, 0.8809], ["Zr", 0.9563, 0.8027, 0.7868], ["Zr", 0.1602, 0.6479, 0.9336], ["Zr", 0.623, 0.9086, 0.7208], ["Zr", 0.3537, 0.2766, 0.875], ["O", 0.8781, 0.224, 0.7494], ["Zr", 0.0661, 0.1601, 0.9279], ["O", 0.7123, 0.3292, 0.7483], ["O", 0.252, 0.8371, 0.9086], ["O", 0.1509, 0.3226, 0.6413], ["Zr", 0.608, 0.668, 0.7613], ["O", 0.6884, 0.1492, 0.9111], ["O", 0.1832, 0.8237, 0.9611], ["Ga", 0.9482, 0.9534, 0.7315], ["O", 0.887, 0.3901, 0.8599], ["O", 0.2626, 0.8092, 0.7484], ["O", 0.8272, 0.6707, 0.9627], ["O", 0.9453, 0.1904, 0.8528], ["Ga", 0.7017, 0.1795, 0.7695], ["O", 0.0656, 0.1328, 0.7459], ["O", 0.4555, 0.4349, 0.9066], ["O", 0.5249, 0.1664, 0.6923], ["Zr", 0.5944, 0.3438, 0.713], ["O", 0.6338, 0.7723, 0.6427], ["O", 0.5732, 0.0265, 0.7471], ["Zr", 0.2672, 0.616, 0.752]]}, "structure_after_r2scan": {"lattice_angstrom": [[9.567, 5.524, 0.0], [-9.567, 5.524, 0.0], [0.0, 0.0, 46.67]], "sites_fractional": [["Ga", 0.0002, 0.5019, 0.6018], ["Ga", 0.166, 0.8353, 0.5996], ["Ga", 0.9998, 0.0045, 0.6013], ["Ga", 0.1635, 0.3334, 0.6009], ["Ga", 0.3317, 0.673, 0.6019], ["Ga", 0.3324, 0.1644, 0.6003], ["Ga", 0.5008, 0.4979, 0.6003], ["Ga", 0.6625, 0.8268, 0.6045], ["Ga", 0.4991, 0.0008, 0.6005], ["Ga", 0.6658, 0.3302, 0.6016], ["Ga", 0.8358, 0.6723, 0.6002], ["Ga", 0.8318, 0.1654, 0.602], ["N", 0.1638, 0.6672, 0.5869], ["N", 0.3335, 0.9998, 0.5864], ["N", 0.1659, 0.1691, 0.587], ["N", 0.3323, 0.5034, 0.5887], ["N", 0.5012, 0.8338, 0.5883], ["N", 0.5012, 0.3311, 0.587], ["N", 0.6665, 0.666, 0.5875], ["N", 0.8282, 0.9961, 0.5887], ["N", 0.6673, 0.1659, 0.5874], ["N", 0.8328, 0.5013, 0.5882], ["N", 0.0008, 0.8388, 0.5869], ["N", 0.9973, 0.3336, 0.5879], ["Ga", 0.1662, 0.6665, 0.5455], ["Ga", 0.3337, 0.0002, 0.5452], ["Ga", 0.1664, 0.1669, 0.5455], ["Ga", 0.3331, 0.5007, 0.5462], ["Ga", 0.5007, 0.8333, 0.5462], ["Ga", 0.5006, 0.3329, 0.5455], ["Ga", 0.6668, 0.6672, 0.5458], ["Ga", 0.8319, 0.9988, 0.5465], ["Ga", 0.667, 0.1667, 0.5457], ["Ga", 0.8333, 0.5, 0.546], ["Ga", 0.0002, 0.8345, 0.5453], ["Ga", 0.9994, 0.3333, 0.5459], ["N", 0.0, 0.5, 0.5318], ["N", 0.1667, 0.8333, 0.5318], ["N", 0.0, 0.0, 0.5318], ["N", 0.1667, 0.3333, 0.5318], ["N", 0.3333, 0.6667, 0.5318], ["N", 0.3333, 0.1667, 0.5318], ["N", 0.5, 0.5, 0.5318], ["N", 0.6667, 0.8333, 0.5318], ["N", 0.5, 0.0, 0.5318], ["N", 0.6667, 0.3333, 0.5318], ["N", 0.8333, 0.6667, 0.5318], ["N", 0.8333, 0.1667, 0.5318], ["Ga", 0.0, 0.5, 0.4899], ["Ga", 0.1667, 0.8333, 0.4899], ["Ga", 0.0, 0.0, 0.4899], ["Ga", 0.1667, 0.3333, 0.4899], ["Ga", 0.3333, 0.6667, 0.4899], ["Ga", 0.3333, 0.1667, 0.4899], ["Ga", 0.5, 0.5, 0.4899], ["Ga", 0.6667, 0.8333, 0.4899], ["Ga", 0.5, 0.0, 0.4899], ["Ga", 0.6667, 0.3333, 0.4899], ["Ga", 0.8333, 0.6667, 0.4899], ["Ga", 0.8333, 0.1667, 0.4899], ["N", 0.1667, 0.6667, 0.4762], ["N", 0.3333, 1.0, 0.4762], ["N", 0.1667, 0.1667, 0.4762], ["N", 0.3333, 0.5, 0.4762], ["N", 0.5, 0.8333, 0.4762], ["N", 0.5, 0.3333, 0.4762], ["N", 0.6667, 0.6667, 0.4762], ["N", 0.8333, 1.0, 0.4762], ["N", 0.6667, 0.1667, 0.4762], ["N", 0.8333, 0.5, 0.4762], ["N", 0.0, 0.8333, 0.4762], ["N", 1.0, 0.3333, 0.4762], ["Ga", 0.1667, 0.6667, 0.4342], ["Ga", 0.3333, 1.0, 0.4342], ["Ga", 0.1667, 0.1667, 0.4342], ["Ga", 0.3333, 0.5, 0.4342], ["Ga", 0.5, 0.8333, 0.4342], ["Ga", 0.5, 0.3333, 0.4342], ["Ga", 0.6667, 0.6667, 0.4342], ["Ga", 0.8333, 1.0, 0.4342], ["Ga", 0.6667, 0.1667, 0.4342], ["Ga", 0.8333, 0.5, 0.4342], ["Ga", 0.0, 0.8333, 0.4342], ["Ga", 1.0, 0.3333, 0.4342], ["N", 0.0, 0.5, 0.4205], ["N", 0.1667, 0.8333, 0.4205], ["N", 0.0, 0.0, 0.4205], ["N", 0.1667, 0.3333, 0.4205], ["N", 0.3333, 0.6667, 0.4205], ["N", 0.3333, 0.1667, 0.4205], ["N", 0.5, 0.5, 0.4205], ["N", 0.6667, 0.8333, 0.4205], ["N", 0.5, 0.0, 0.4205], ["N", 0.6667, 0.3333, 0.4205], ["N", 0.8333, 0.6667, 0.4205], ["N", 0.8333, 0.1667, 0.4205], ["Ga", 0.0, 0.5, 0.3786], ["Ga", 0.1667, 0.8333, 0.3786], ["Ga", 0.0, 0.0, 0.3786], ["Ga", 0.1667, 0.3333, 0.3786], ["Ga", 0.3333, 0.6667, 0.3786], ["Ga", 0.3333, 0.1667, 0.3786], ["Ga", 0.5, 0.5, 0.3786], ["Ga", 0.6667, 0.8333, 0.3786], ["Ga", 0.5, 0.0, 0.3786], ["Ga", 0.6667, 0.3333, 0.3786], ["Ga", 0.8333, 0.6667, 0.3786], ["Ga", 0.8333, 0.1667, 0.3786], ["N", 0.1667, 0.6667, 0.3649], ["N", 0.3333, 1.0, 0.3649], ["N", 0.1667, 0.1667, 0.3649], ["N", 0.3333, 0.5, 0.3649], ["N", 0.5, 0.8333, 0.3649], ["N", 0.5, 0.3333, 0.3649], ["N", 0.6667, 0.6667, 0.3649], ["N", 0.8333, 1.0, 0.3649], ["N", 0.6667, 0.1667, 0.3649], ["N", 0.8333, 0.5, 0.3649], ["N", 0.0, 0.8333, 0.3649], ["N", 1.0, 0.3333, 0.3649], ["H", 0.3333, 1.0, 0.343], ["H", 0.1667, 0.1667, 0.343], ["H", 0.3333, 0.5, 0.343], ["H", 0.5, 0.8333, 0.343], ["H", 0.6667, 0.6667, 0.343], ["H", 0.6667, 0.1667, 0.343], ["H", 0.8333, 0.5, 0.343], ["H", 0.0, 0.8333, 0.343], ["H", 1.0, 0.3333, 0.343], ["Ga", 0.001, 0.4992, 0.0007], ["Ga", 0.166, 0.8313, 0.0009], ["Ga", 0.0029, 0.0005, 0.0011], ["Ga", 0.1659, 0.3289, 0.9975], ["Ga", 0.3324, 0.6649, 0.9994], ["Ga", 0.3383, 0.171, 0.0008], ["Ga", 0.5012, 0.5032, 0.0003], ["Ga", 0.6718, 0.834, 0.0004], ["Ga", 0.4999, 0.9987, 0.9974], ["Ga", 0.67, 0.3337, 0.0014], ["Ga", 0.8321, 0.6642, 0.0012], ["Ga", 0.8315, 0.1649, 0.9997], ["N", 0.168, 0.6658, 0.014], ["N", 0.3354, 0.0007, 0.0129], ["N", 0.1703, 0.1671, 0.0137], ["N", 0.3308, 0.4973, 0.0128], ["N", 0.5009, 0.8329, 0.0123], ["N", 0.504, 0.3376, 0.0139], ["N", 0.666, 0.6666, 0.0146], ["N", 0.8366, 0.0023, 0.0142], ["N", 0.6636, 0.1634, 0.0136], ["N", 0.8356, 0.4998, 0.0145], ["N", 0.0008, 0.8324, 0.0142], ["N", 0.0009, 0.331, 0.0129], ["Ga", 0.1669, 0.6664, 0.0557], ["Ga", 0.3343, 0.0003, 0.0552], ["Ga", 0.1672, 0.1672, 0.0555], ["Ga", 0.3324, 0.4992, 0.055], ["Ga", 0.5, 0.8336, 0.0548], ["Ga", 0.5007, 0.3343, 0.0558], ["Ga", 0.6664, 0.6667, 0.0559], ["Ga", 0.8338, 0.0006, 0.0557], ["Ga", 0.6658, 0.1655, 0.0554], ["Ga", 0.8339, 0.5002, 0.056], ["Ga", 0.0002, 0.8333, 0.0558], ["Ga", 0.0004, 0.3327, 0.055], ["N", 0.0, 0.5, 0.0694], ["N", 0.1667, 0.8333, 0.0694], ["N", 0.0, 0.0, 0.0694], ["N", 0.1667, 0.3333, 0.0694], ["N", 0.3333, 0.6667, 0.0694], ["N", 0.3333, 0.1667, 0.0694], ["N", 0.5, 0.5, 0.0694], ["N", 0.6667, 0.8333, 0.0694], ["N", 0.5, 0.0, 0.0694], ["N", 0.6667, 0.3333, 0.0694], ["N", 0.8333, 0.6667, 0.0694], ["N", 0.8333, 0.1667, 0.0694], ["Ga", 0.0, 0.5, 0.1113], ["Ga", 0.1667, 0.8333, 0.1113], ["Ga", 0.0, 0.0, 0.1113], ["Ga", 0.1667, 0.3333, 0.1113], ["Ga", 0.3333, 0.6667, 0.1113], ["Ga", 0.3333, 0.1667, 0.1113], ["Ga", 0.5, 0.5, 0.1113], ["Ga", 0.6667, 0.8333, 0.1113], ["Ga", 0.5, 0.0, 0.1113], ["Ga", 0.6667, 0.3333, 0.1113], ["Ga", 0.8333, 0.6667, 0.1113], ["Ga", 0.8333, 0.1667, 0.1113], ["N", 0.1667, 0.6667, 0.125], ["N", 0.3333, 1.0, 0.125], ["N", 0.1667, 0.1667, 0.125], ["N", 0.3333, 0.5, 0.125], ["N", 0.5, 0.8333, 0.125], ["N", 0.5, 0.3333, 0.125], ["N", 0.6667, 0.6667, 0.125], ["N", 0.8333, 1.0, 0.125], ["N", 0.6667, 0.1667, 0.125], ["N", 0.8333, 0.5, 0.125], ["N", 0.0, 0.8333, 0.125], ["N", 1.0, 0.3333, 0.125], ["Ga", 0.1667, 0.6667, 0.1669], ["Ga", 0.3333, 1.0, 0.1669], ["Ga", 0.1667, 0.1667, 0.1669], ["Ga", 0.3333, 0.5, 0.1669], ["Ga", 0.5, 0.8333, 0.1669], ["Ga", 0.5, 0.3333, 0.1669], ["Ga", 0.6667, 0.6667, 0.1669], ["Ga", 0.8333, 1.0, 0.1669], ["Ga", 0.6667, 0.1667, 0.1669], ["Ga", 0.8333, 0.5, 0.1669], ["Ga", 0.0, 0.8333, 0.1669], ["Ga", 1.0, 0.3333, 0.1669], ["N", 0.0, 0.5, 0.1807], ["N", 0.1667, 0.8333, 0.1807], ["N", 0.0, 0.0, 0.1807], ["N", 0.1667, 0.3333, 0.1807], ["N", 0.3333, 0.6667, 0.1807], ["N", 0.3333, 0.1667, 0.1807], ["N", 0.5, 0.5, 0.1807], ["N", 0.6667, 0.8333, 0.1807], ["N", 0.5, 0.0, 0.1807], ["N", 0.6667, 0.3333, 0.1807], ["N", 0.8333, 0.6667, 0.1807], ["N", 0.8333, 0.1667, 0.1807], ["Ga", 0.0, 0.5, 0.2226], ["Ga", 0.1667, 0.8333, 0.2226], ["Ga", 0.0, 0.0, 0.2226], ["Ga", 0.1667, 0.3333, 0.2226], ["Ga", 0.3333, 0.6667, 0.2226], ["Ga", 0.3333, 0.1667, 0.2226], ["Ga", 0.5, 0.5, 0.2226], ["Ga", 0.6667, 0.8333, 0.2226], ["Ga", 0.5, 0.0, 0.2226], ["Ga", 0.6667, 0.3333, 0.2226], ["Ga", 0.8333, 0.6667, 0.2226], ["Ga", 0.8333, 0.1667, 0.2226], ["N", 0.1667, 0.6667, 0.2363], ["N", 0.3333, 1.0, 0.2363], ["N", 0.1667, 0.1667, 0.2363], ["N", 0.3333, 0.5, 0.2363], ["N", 0.5, 0.8333, 0.2363], ["N", 0.5, 0.3333, 0.2363], ["N", 0.6667, 0.6667, 0.2363], ["N", 0.8333, 1.0, 0.2363], ["N", 0.6667, 0.1667, 0.2363], ["N", 0.8333, 0.5, 0.2363], ["N", 0.0, 0.8333, 0.2363], ["N", 1.0, 0.3333, 0.2363], ["H", 0.3333, 1.0, 0.2582], ["H", 0.1667, 0.1667, 0.2582], ["H", 0.3333, 0.5, 0.2582], ["H", 0.5, 0.8333, 0.2582], ["H", 0.6667, 0.6667, 0.2582], ["H", 0.6667, 0.1667, 0.2582], ["H", 0.8333, 0.5, 0.2582], ["H", 0.0, 0.8333, 0.2582], ["H", 1.0, 0.3333, 0.2582], ["Zr", 0.4177, 0.5923, 0.9282], ["Ga", 0.6076, 0.229, 0.8842], ["O", 0.538, 0.1259, 0.793], ["O", 0.0611, 0.9013, 0.7478], ["O", 0.971, 0.9283, 0.8622], ["O", 0.3909, 0.2009, 0.743], ["O", 0.5235, 0.2974, 0.8536], ["O", 0.6945, 0.3235, 0.6409], ["O", 0.8055, 0.1614, 0.9605], ["O", 0.4892, 0.9886, 0.9566], ["Zr", 0.2695, 0.2833, 0.729], ["Zr", 0.5302, 0.3554, 0.9378], ["O", 0.9709, 0.2819, 0.9157], ["O", 0.7284, 0.5973, 0.8573], ["O", 0.1883, 0.9057, 0.6929], ["O", 0.2655, 0.0797, 0.8588], ["O", 0.9283, 0.7474, 0.9058], ["O", 0.2383, 0.5506, 0.9082], ["O", 0.0057, 0.5098, 0.6421], ["Zr", 0.0227, 0.8621, 0.6652], ["O", 0.6741, 0.5193, 0.6839], ["Ga", 0.7993, 0.233, 0.839], ["O", 0.9906, 0.5175, 0.9076], ["O", 0.6106, 0.7297, 0.7107], ["O", 0.4261, 0.3634, 0.6994], ["O", 0.2125, 0.6802, 0.6938], ["Zr", 0.1755, 0.5201, 0.6673], ["O", 0.4946, 0.0078, 0.64], ["O", 0.7999, 0.3715, 0.6959], ["Zr", 0.6681, 0.9819, 0.9324], ["Zr", 0.3191, 0.0011, 0.9369], ["O", 0.0615, 0.5424, 0.7379], ["O", 0.0309, 0.3467, 0.6913], ["O", 0.194, 0.5267, 0.8467], ["O", 0.6819, 0.3455, 0.9615], ["O", 0.344, 0.8801, 0.8393], ["Ga", 0.9656, 0.0573, 0.842], ["O", 0.609, 0.5101, 0.7466], ["O", 0.5037, 0.9225, 0.6901], ["O", 0.0607, 0.7056, 0.8627], ["Zr", 0.1851, 0.7013, 0.8292], ["O", 0.9998, 0.013, 0.6412], ["O", 0.3563, 0.5296, 0.6759], ["O", 0.1632, 0.2696, 0.8884], ["O", 0.304, 0.6968, 0.6405], ["Zr", 0.5705, 0.6313, 0.6721], ["O", 0.7099, 0.4036, 0.9068], ["O", 0.62, 0.1301, 0.8527], ["Zr", 0.0763, 0.7351, 0.7253], ["O", 0.6831, 0.424, 0.8041], ["O", 0.28, 0.0233, 0.7969], ["O", 0.1594, 0.035, 0.9158], ["Zr", 0.3205, 0.8588, 0.6679], ["O", 0.8524, 0.9976, 0.9176], ["O", 0.3737, 0.1862, 0.961], ["O", 0.4957, 0.4729, 0.6391], ["O", 0.1604, 0.2974, 0.9586], ["Zr", 0.4213, 0.0821, 0.8293], ["Zr", 0.3819, 0.0321, 0.7613], ["Ga", 0.2957, 0.4888, 0.8158], ["O", 0.0001, 0.4994, 0.9611], ["O", 0.7776, 0.0836, 0.6951], ["Ga", 0.9308, 0.3683, 0.7214], ["O", 0.1643, 0.2049, 0.6911], ["O", 0.8643, 0.689, 0.6399], ["O", 0.7833, 0.8966, 0.7507], ["Zr", 0.9639, 0.1419, 0.6717], ["O", 0.9044, 0.6542, 0.7564], ["O", 0.2889, 0.4623, 0.7426], ["Zr", 0.6506, 0.1362, 0.6679], ["O", 0.2518, 0.6217, 0.7953], ["O", 0.1512, 0.3307, 0.7992], ["O", 0.952, 0.6789, 0.6904], ["O", 0.3231, 0.1679, 0.6389], ["O", 0.4982, 0.502, 0.96], ["O", 0.0533, 0.7376, 0.8068], ["Zr", 0.8306, 0.5091, 0.6623], ["Zr", 0.8642, 0.8312, 0.9386], ["O", 0.4463, 0.1843, 0.9078], ["Zr", 0.5943, 0.5066, 0.8259], ["Ga", 0.7469, 0.4989, 0.7691], ["Zr", 0.865, 0.5719, 0.8793], ["O", 0.3785, 0.4145, 0.8425], ["O", 0.8299, 0.1569, 0.6419], ["Zr", 0.838, 0.3383, 0.9341], ["O", 0.4793, 0.5702, 0.7981], ["O", 0.3147, 0.6478, 0.9593], ["Zr", 0.3226, 0.3147, 0.6609], ["O", 0.9617, 0.0146, 0.8039], ["O", 0.5422, 0.7822, 0.9155], ["Zr", 0.0692, 0.3996, 0.8797], ["O", 0.9361, 0.9538, 0.6931], ["O", 0.0061, 0.995, 0.9614], ["O", 0.8168, 0.2004, 0.8014], ["O", 0.4834, 0.7612, 0.7529], ["Zr", 0.9868, 0.1913, 0.7813], ["O", 0.699, 0.8487, 0.9614], ["O", 0.7488, 0.6969, 0.7944], ["O", 0.1688, 0.8552, 0.6389], ["Zr", 0.1157, 0.9015, 0.8807], ["Zr", 0.9581, 0.8166, 0.7867], ["Zr", 0.1559, 0.6514, 0.9337], ["Zr", 0.6265, 0.9206, 0.7209], ["Zr", 0.3482, 0.2824, 0.8751], ["O", 0.8809, 0.2352, 0.7495], ["Zr", 0.0595, 0.1636, 0.9277], ["O", 0.7146, 0.3409, 0.7492], ["O", 0.2447, 0.8412, 0.9086], ["O", 0.1541, 0.3303, 0.6414], ["Zr", 0.6097, 0.6799, 0.7609], ["O", 0.6849, 0.1538, 0.9112], ["O", 0.181, 0.8272, 0.9613], ["Ga", 0.9539, 0.9696, 0.7316], ["O", 0.8854, 0.4, 0.8598], ["O", 0.2653, 0.821, 0.7482], ["O", 0.8244, 0.6729, 0.9626], ["O", 0.9427, 0.2, 0.8528], ["Ga", 0.7034, 0.1902, 0.7697], ["O", 0.0713, 0.148, 0.7465], ["O", 0.4497, 0.437, 0.9072], ["O", 0.5308, 0.1802, 0.6916], ["Zr", 0.5987, 0.3535, 0.7135], ["O", 0.6374, 0.7792, 0.6429], ["O", 0.5751, 0.0406, 0.7464], ["Zr", 0.2722, 0.6301, 0.753]]}, "definitions": "The barrier for holes is the channel's valence edge less the insulator's, and that for electrons is the insulator's conduction edge less the channel's. By our own rule, the glass's valence edge passes over one filled level for every 20 anions, which in oxides usually puts it 0.2 to 0.7 eV under the highest, and with nitrogen can put it further. Its conduction edge passes over up to as many empty levels that are spread over fewer than ten atoms.", "run_times": ["r²SCAN and HSE06 on the channel's crystal (4 atoms): 11 s on 16 vCPUs (Intel Xeon).", "melt, quench and vibrations of the glass with PET-MAD, 6 runs (116 atoms): 1,118 to 2,377 s each on 4 vCPUs (AMD EPYC, Intel Xeon).", "r²SCAN relaxation of the glass in the DFT code, 6 runs (116 atoms): 289 to 874 s each on 16 vCPUs (AMD EPYC, Intel Xeon).", "levels of the glass in the DFT code, once with HSE06 and twice with dielectric-dependent PBE0, 6 runs (116 atoms): 383 to 644 s each on 16 vCPUs (AMD EPYC, Intel Xeon).", "melt and quench of the insulator on the channel with PET-MAD, 10 runs (293 atoms): 792 to 1,807 s each on 16 vCPUs (AMD EPYC, Intel Xeon).", "r²SCAN relaxation of the stack in the DFT code, 10 runs (383 atoms): 392 to 703 s each on 16 vCPUs (AMD EPYC, Intel Xeon)."]}